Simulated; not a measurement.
{"formula": "Tl2Pa2Se5", "space_group": "Cmce", "property": "effective masses", "method": {"name": "r²SCAN+rVV10 without spin–orbit coupling or phonons, as the bare bands' conductivity masses, averaged over each edge's carriers at 300 K", "program": "The DFT code and BoltzTraP2 26.3.1"}, "notes": ["A carrier's mass is the harmonic mean over directions.", "The distance to the next band is the least at one k-point, among the states within 0.1 eV of the edge.", "The moments are held in their order, which a real crystal may have lost at 300 K. Another order, even of nearly the same energy, can halve or double a heavy mass.", "In reality an actinide's 5f bands are much changed by spin–orbit coupling and by correlation, which are left out, so the figures for any edge that is made of them are only a rough guide.", "The remaining notes are on the crystal's structure and ground state.", "Few compounds of Pa have been made, so a missing competing phase is likelier than usual.", "A partly filled 5f shell has several states in r²SCAN, and a calculation can end in one that is up to 0.1 eV per atom above the lowest, with another gap and another ranking of the magnetic orders.", "r²SCAN puts the filled 5f levels of protactinium too high and the empty ones too low, so the real gap may be much wider than r²SCAN's.", "The ground state's band edges weren't searched for again with spin–orbit coupling, so its gap with that may be too wide. The ground state's two gaps alone don't show whether spin–orbit coupling has inverted the bands.", "With spin–orbit coupling a gap in r²SCAN+rVV10 is usually too narrow, unless the bands are inverted, so it needn't be nearer the real one than the gap without.", "r²SCAN+rVV10 can choose the wrong magnetic order, or give one to a crystal that really has none."], "caution": "Some of these results are doubtful; see the notes after them.", "structure": {"cell": {"a": 15.997, "b": 7.922, "c": 7.914}, "sites": [["Tl", "8d", 0.2035, 0, 0], ["Pa", "8f", 0, 0.1605, 0.3498], ["Se", "4a", 0, 0, 0], ["Se", "16g", 0.1153, 0.1485, 0.6489]], "relaxed_in": "r²SCAN+rVV10", "starting_structure": "a calculated one from the Open Quantum Materials Database"}, "values": {"electron_mass_mₑ": 4.1, "electron_masses_by_direction_mₑ": {"along c": 2.1, "along b": 5.8, "along a": 12}, "electron_density_of_states_mass_mₑ": 3.4, "effective_density_of_conduction_states_at_300_K_per_cm3": 1.6e+20, "conduction_bottom_at": "Γ", "distance_to_the_next_conduction_band_of_its_spin_eV": 0.03, "hole_mass_mₑ": 16, "hole_masses_by_direction_mₑ": {"along c": 8.8, "along b": 19, "along a": 40}, "hole_density_of_states_mass_mₑ": 8.2, "effective_density_of_valence_states_at_300_K_per_cm3": 5.9e+20, "valence_top_at": "Γ", "distance_to_the_next_valence_band_of_its_spin_eV": 0.51}, "ground_state": {"method": "r²SCAN+rVV10", "program": "dft", "energy_above_hull_meV_per_atom": 7, "magnetic_order": "antiferromagnetic"}, "notes_on_the_results": {"notes": ["Spin–orbit coupling, which is left out, takes much of r²SCAN+rVV10's gap, so the real masses may be far from these, and even several times lighter.", "The gap of these bands, 0.32 eV, is well under HSE06's, 1.23, so their edges may be other states than the real ones, or have other shapes.", "The remaining notes are on the crystal's structure and ground state.", "The ground state's moments on protactinium are the spins alone, without the orbital moments that spin–orbit coupling brings. The real moments on protactinium, and their order, may be quite different, or they may vanish.", "Against the structure on which the magnetic orders were first compared, the lowest one's relaxation shifts atoms by up to 0.06 Å."], "on_the_method": {"known_error": "We have no test on magnets or on bands as narrow as its electrons' and holes', whose masses depend strongly on the functional, and whose real carriers often hop as small polarons."}}, "run_times": {"this_property": ["r²SCAN+rVV10 single point with band energies, 5 runs (18 atoms, 90 k-points, spin-polarised): from 42 s (bands at 44 k-points) to 3.8 min (bands at 320 k-points) on 16 vCPUs, summing to 8.9 min.", "BoltzTraP2, band interpolation and Boltzmann transport (18 atoms, 16 bands, 393 irreducible k-points): 5 s on 4 vCPUs (AMD EPYC).", "Together these used 2.4 vCPU-hours."]}}